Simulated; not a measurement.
{"subject": "A step of wet etching: the Ge–H bond of GeH(GeH₃)₂–H, attacked in water by HF₂⁻, with 1 further water molecule", "context": "The cluster is a free molecule that stands for one site of germanium, with no lattice to hold it. The etchant is met in buffered and dilute HF. Clusters and etchants are crossed systematically, so this needn't be a workable etch, and one step's rate isn't a film's etch rate.", "cluster_smiles": "[GeH3][GeH:1]([GeH3])[H:2]", "etchant_smiles": "[F-:3].F", "numbered_atoms": "1 is the centre, 2 leaves it, and 3 or an atom like it attacks. Protons on N, O, S and halogens are free to move, so the names are of the starting forms.", "total_charge": -1, "method": {"search": "A learned potential (OrbMol-v2), with a correction for the solvent that we fitted to DFT, searched at random for the complexes, intermediates and saddles, with protons passing directly or by way of the other molecules. It kept only paths on which the named etchant breaks the named bond, though a water may bind the centre too, and which leave the cluster's other bonds whole. So an attack by another of the molecules, on another bond or on a capping group may be faster. Most of that search ran on a quicker network that we taught to copy the potential, which then refined the lowest. All structures are closed shells, so no path by way of radicals, or of the solid's own electrons and holes, was searched.", "structures_and_vibrations": "B3LYP-D4 in PySCF, in a C-PCM continuum of water with SMD's radii (but at least 2 Å for metals), then converged the lowest candidates, followed each saddle downhill to both its ends by relaxations in short steps, and gave the vibrations, by differences of its forces. Its basis is def2-SVP on H to F, and def2-TZVP on heavier atoms without the main groups' f functions, with diffuse functions on N, chalcogens and halogens. Every structure, vibration and energy here is from DFT or beyond. ", "energies": "Final energies are single points by PySCF, in the def2-TZVPD basis with density fitting, in SMD's continuum of water at 25 °C, with SMD18's radii for Br and I and at least 2 Å for each metal. Elements past Kr have def2's scalar-relativistic core potentials, and there is no other relativity, no spin–orbit coupling and no counterpoise correction. The second continuum is C-PCM, with 1.2 times the van der Waals radii (1.32 Å for H, and at least 2.4 Å for metals) and no surface tensions. The values in a vacuum are on the same structures. There most ions with two or more negative charges don't bind their last electrons, which only the basis holds in. CCSD(T) is a composite estimate of its basis limit in a vacuum, with ωB97M-V's solvation energy added: Hartree–Fock in quadruple zeta, MP2's correlation extrapolated from triple and quadruple zeta (both by PySCF), and Psi4's DLPNO-CCSD(T) less its local MP2 in triple zeta, with its normal cut-offs, but for a tight one on pairs and looser ones on triples. The bases are jun-cc-pV(n+d)Z for H, B to F and Al to Cl, cc-pwCVnZ for the d block, and aug-cc-pwCVnZ less its highest diffuse shell for the heavier p block, with core potentials from Cu on. The d block's outer cores and the heavier p block's d shells are correlated, and other cores are frozen. On 14 small reactions of ours, the local approximation was 0.014 eV (0.6% of their mean size) from canonical CCSD(T) on average, and at most 0.04 eV (3%), and bound every complex a little too weakly. ωB97M-V was repeated in def2-QZVPPD, as a check of the basis. Psi4 repeated ωB97M-V as a second code, with PCMSolver's IEF-PCM on the same spheres, in the median of five tilings. It began from PySCF's orbitals in a small basis, and took from PySCF SMD's surface tensions and any core potentials' integrals.", "charges_and_bond_orders": "Charges, Wiberg's bond orders (both in intrinsic atomic orbitals) and frontier levels are ωB97M-V's in SMD. Atoms are numbered by their lines in that point's own structure, and angles are in degrees.", "free_energies": "A free energy adds to each method's energy the zero-point and thermal terms of a rigid rotor and harmonic oscillator, with Grimme's free-rotor entropy for soft modes, at 1 mol/L. Each state is the lowest arrangement that was found for it, with no symmetry number or entropy of conformers, so values are for one bond. Changes of conformer and of hydrogen bonds, the moves of protons away from an intermediate's centre or within the reactants' and products' complexes, and a metal's uptake of water are all taken to be fast.", "barriers_and_rates": "The barrier is the largest rise in free energy along the path, from the separate reactants, their complex, or any intermediate that is reached before that rise's top. B3LYP-D4, with estimated thermal terms, judges which minima off the path are so reached. But where such a minimum seemed deep enough to raise the barrier, and its way in lay within about 30 kJ/mol of that top, ωB97M-V at 25 °C settles it for all methods. Every method's barrier is along the path that is lowest by ωB97M-V, which needn't be its own lowest. Rates are Eyring's, with no tunnelling or recrossing. The continuum is that of pure water at 25 °C at every temperature, which is a rough stand-in for a hot or concentrated bath, and its own entropy is counted in the energy. Bringing molecules together costs a gas's entropy here, so a barrier from the separate reactants probably grows too fast with temperature, by roughly 15 kJ/mol in 100 K, and these rates give no reliable activation energy."}, "known_errors": "These calculations missed their check against measurements, in every method. On 31 measured rates of molecules in water, ωB97M-V's barriers are 13 kJ/mol (17%) off on average, which is over a hundredfold in rate. It orders 49 of 53 clearly different pairs of molecules' rates rightly, but its differences are about as far off as the measured ones are large. Against 19 etch rates of Si, Ge and their compounds, each taken as one site's barrier, it's 27 kJ/mol (30%) off, and orders only 16 of 21 clear pairs rightly, so it doesn't predict selectivities. Its 22 activation energies are 30 kJ/mol (51%) too low on average. No molecule tested an oxidation, fluoride's attack on Si, or any bond of Si or Ge but Si–O, and nothing tested HfO₂, ZrO₂, a low-k film or any III–V compound but AlN. For bonds of Ge, ωB97M-V rightly makes SiGe slower than Si in TMAH, but with a barrier 40 kJ/mol (46%) too high. That of Ge in H₂O₂ is 57 (83%) too high, which wrongly makes it slower than Si there, though it really etches far faster. The continuum alone hydrates a small ion too weakly, so with few waters the separate reactants lie too high, by tens of kJ/mol where there are none, and the levels above them are too low. The barrier can still be much higher, with so little water to carry a proton or hydrate the group that leaves. In our own tests, three new searches in place of the one, with an earlier and less thorough way of following them up, moved 102 barriers by 4 kJ/mol (6%) on average, 13 of them by over 10, and by at most 26. Converging and vibrating the structures again in a triple-zeta basis on every atom moved 21 smaller cases' barriers by 1.2 kJ/mol (1.4%) on average, and by at most 4. The forces leave out the grid's response. Adding it, on a finer grid, moved 34 structures' free energies by 0.3 kJ/mol on average (0.4% of a typical barrier), and by at most 3.", "separate_reactants": {"about": "The zero of every level is the cluster alone at 1 mol/L, and the etchant together with its waters at 1 mol/L, each in the continuum.", "cluster": {"centre": "Ge2", "centre's_charge": 0.15, "centre's_neighbours": [{"atoms": "Ge2–H7", "group": "H, which leaves", "length_ang": 1.546, "bond_order": 0.97, "charge": -0.08}, {"atoms": "Ge2–Ge1", "group": "GeH₃", "length_ang": 2.437, "bond_order": 0.99, "charge": 0.28, "angle_from_the_leaving_atom": 110}, {"atoms": "Ge2–Ge3", "group": "GeH₃", "length_ang": 2.437, "bond_order": 0.99, "charge": 0.28, "angle_from_the_leaving_atom": 110}, {"atoms": "Ge2–H8", "group": "H", "length_ang": 1.546, "bond_order": 0.97, "charge": -0.08, "angle_from_the_leaving_atom": 107}], "highest_filled_eV": -9.348, "lowest_empty_eV": 1.337}, "etchant_with_its_waters": {"molecules": "HF₂⁻ + H₂O", "highest_filled_eV": -11.22, "imaginary_modes_counted_as_real_per_cm": ["16i"]}}, "mechanism": "direct: no adduct of the new group was found to lie on the path", "lowest_path_found": [{"point": "the reactants' complex", "molecules": "Ge₃H₈ + HF₂⁻ + H₂O", "free_energy_at_25_C_kJ_per_mol": {"ωB97M-V": 32.1, "PBE0-D3(BJ)": 32.8, "r²SCAN-D4": 31.2, "LC-ωPBE-D3(BJ)": 32.6, "ωB97M-V in C-PCM": 40.3}, "energy_without_thermal_terms_by_ωB97M-V_kJ_per_mol": -15.7, "centre": "Ge2", "centre's_charge": 0.14, "centre's_neighbours": [{"atoms": "Ge2–H4", "group": "H, which leaves", "length_ang": 1.546, "bond_order": 0.97, "charge": -0.07}, {"atoms": "Ge2–Ge1", "group": "GeH₃", "length_ang": 2.435, "bond_order": 1.0, "charge": 0.27, "angle_from_the_leaving_atom": 109}, {"atoms": "Ge2–Ge3", "group": "GeH₃", "length_ang": 2.435, "bond_order": 1.0, "charge": 0.27, "angle_from_the_leaving_atom": 109}, {"atoms": "Ge2–H11", "group": "H", "length_ang": 1.544, "bond_order": 0.97, "charge": -0.08, "angle_from_the_leaving_atom": 107}]}, {"point": "saddle 1", "what": "Between the two ends of its descents, Ge2–F5 forms, Ge2–H4 breaks and H15 moves from F6 to H4.", "unstable_mode_per_cm": "333i", "that_mode_mostly_changes": ["H4–H15", "F6–H15", "Ge2–H4"], "free_energy_at_25_C_kJ_per_mol": {"ωB97M-V": 134.6, "PBE0-D3(BJ)": 133.9, "r²SCAN-D4": 120.9, "LC-ωPBE-D3(BJ)": 142.9, "ωB97M-V in C-PCM": 140.4}, "energy_without_thermal_terms_by_ωB97M-V_kJ_per_mol": 88.8, "centre": "Ge2", "centre's_charge": 0.45, "centre's_neighbours": [{"atoms": "Ge2–H4", "group": "H, which leaves", "length_ang": 1.894, "bond_order": 0.41, "charge": -0.27}, {"atoms": "Ge2–Ge1", "group": "GeH₃", "length_ang": 2.435, "bond_order": 0.97, "charge": 0.27, "angle_from_the_leaving_atom": 92}, {"atoms": "Ge2–Ge3", "group": "GeH₃", "length_ang": 2.435, "bond_order": 0.97, "charge": 0.27, "angle_from_the_leaving_atom": 92}, {"atoms": "Ge2–F5", "group": "F", "length_ang": 1.996, "bond_order": 0.34, "charge": -0.72, "hydrogen_bonds_accepted": 0, "angle_from_the_leaving_atom": 176}, {"atoms": "Ge2–H11", "group": "H", "length_ang": 1.543, "bond_order": 0.93, "charge": -0.09, "angle_from_the_leaving_atom": 85}], "other_changing_bonds": [{"atoms": "H4–H15", "length_ang": 1.043, "bond_order": 0.38}, {"atoms": "F6–H15", "length_ang": 1.117, "bond_order": 0.43}]}, {"point": "the products' complex", "molecules": "Ge₃H₇F₂⁻ + H₂ + H₂O", "free_energy_at_25_C_kJ_per_mol": {"ωB97M-V": 22.8, "PBE0-D3(BJ)": 41.4, "r²SCAN-D4": 24.1, "LC-ωPBE-D3(BJ)": 35.8, "ωB97M-V in C-PCM": 23.4}, "energy_without_thermal_terms_by_ωB97M-V_kJ_per_mol": -10.3, "centre": "Ge2", "centre's_charge": 0.66, "centre's_neighbours": [{"atoms": "Ge2–H4", "group": "H₂, which leaves", "length_ang": 4.023, "bond_order": 0, "charge": 0.01}, {"atoms": "Ge2–Ge1", "group": "GeH₃", "length_ang": 2.433, "bond_order": 0.96, "charge": 0.25}, {"atoms": "Ge2–Ge3", "group": "GeH₃", "length_ang": 2.436, "bond_order": 0.96, "charge": 0.25}, {"atoms": "Ge2–F5", "group": "F", "length_ang": 2.097, "bond_order": 0.29, "charge": -0.69, "hydrogen_bonds_accepted": 1}, {"atoms": "Ge2–F6", "group": "F", "length_ang": 1.95, "bond_order": 0.41, "charge": -0.71, "hydrogen_bonds_accepted": 0}, {"atoms": "Ge2–H11", "group": "H", "length_ang": 1.542, "bond_order": 0.93, "charge": -0.1}]}], "barrier": {"at_25_C_kJ_per_mol": {"ωB97M-V": 134.6, "PBE0-D3(BJ)": 133.9, "r²SCAN-D4": 120.9, "LC-ωPBE-D3(BJ)": 142.9, "ωB97M-V in C-PCM": 140.4}, "range_over_the_methods_kJ_per_mol": 22.0, "that_range_as_percent_of_ωB97M-V's_barrier": 16, "by_ωB97M-V_it_runs": "from the separate reactants to saddle 1", "its_parts_by_ωB97M-V_kJ_per_mol": {"energy_in_a_vacuum": 29.7, "the_continuum": 59.0, "zero_point_energy": -2.6, "thermal_enthalpy": 2.2, "minus_T_times_entropy": 46.2}, "the_same_rise_by_the_structures'_B3LYP-D4_kJ_per_mol": 139.2, "the_same_rise_in_repeats_kJ_per_mol": {"ωB97M-V/def2-QZVPPD": 137.7, "ωB97M-V by Psi4": 134.3}}, "rates": [{"celsius": 25, "barrier_by_ωB97M-V_kJ_per_mol": 134.6, "log10_of_the_rate_per_second_with_1_mol_per_L_of_etchant": {"ωB97M-V": -10.8, "PBE0-D3(BJ)": -10.7, "r²SCAN-D4": -8.4, "LC-ωPBE-D3(BJ)": -12.2, "ωB97M-V in C-PCM": -11.8}, "log10_of_the_dilute_rate_constant_from_the_separate_reactants_by_ωB97M-V_L_per_mol_s": -10.8}, {"celsius": 80, "barrier_by_ωB97M-V_kJ_per_mol": 143.4, "log10_of_the_rate_per_second_with_1_mol_per_L_of_etchant": {"ωB97M-V": -8.3, "PBE0-D3(BJ)": -8.2, "r²SCAN-D4": -6.3, "LC-ωPBE-D3(BJ)": -9.6, "ωB97M-V in C-PCM": -9.2}}], "net_reaction": {"about": "That bond's reaction with the neutral reagent, between separate molecules in the continuum with no explicit water, each at 1 mol/L but for water, which is pure. Against eight measured equilibria, ωB97M-V's net reactions are 28 kJ/mol (109%) too favourable for the four in which HF replaces a borate's OH, and 6 (47%) off on average for the rest. Against the NBS tables (Wagman et al., J. Phys. Chem. Ref. Data 11, Suppl. 2, 1982), ωB97M-V in SMD hydrates a lone HF 14 kJ/mol (43%) too weakly, and a water 4 kJ/mol (16%) too strongly, which by itself makes the side with HF too high.", "smiles": "F + [GeH3][GeH2][GeH3] >> [F][GeH]([GeH3])[GeH3] + [H][H]", "free_energy_at_25_C_kJ_per_mol": {"ωB97M-V": -27.2, "PBE0-D3(BJ)": -18.7, "r²SCAN-D4": -31.8, "LC-ωPBE-D3(BJ)": -21.8, "CCSD(T)": -19.0, "ωB97M-V in C-PCM": -24.4}, "energy_without_thermal_terms_by_ωB97M-V_kJ_per_mol": -21.5}, "starts_in_the_search": 11174, "series": ["Ge–H, with H or GeH₃ on the centre, in which what changes is the number of GeH₃ groups on the centre", "MH–H with two M′H₃ groups, in which what changes is the elements M and M′", "GeH(GeH₃)₂–H with each etchant"], "structures_ang": {"the separate cluster": ["Ge 0.078 -1.775 1.013", "Ge -0.942 0.286 0.205", "Ge 0.616 1.564 -1.163", "H 1.325 -1.458 1.865", "H -0.905 -2.591 1.881", "H 0.518 -2.656 -0.175", "H -2.202 -0.053 -0.624", "H -1.400 1.145 1.406", "H -0.028 2.865 -1.689", "H 1.074 0.728 -2.376", "H 1.867 1.945 -0.344"], "the reactants' complex": ["Ge 0.246 0.735 2.760", "Ge -1.327 0.302 0.952", "Ge -0.712 -1.727 -0.244", "H -2.749 0.141 1.539", "F 0.196 0.886 -2.785", "F 0.333 -0.999 -4.096", "O 2.012 1.321 -0.928", "H -0.074 2.053 3.497", "H 0.210 -0.414 3.790", "H 1.685 0.832 2.208", "H -1.362 1.509 -0.010", "H -0.904 -2.950 0.679", "H 0.767 -1.685 -0.675", "H -1.582 -1.936 -1.501", "H 0.267 -0.126 -3.482", "H 1.687 0.926 -0.105", "H 1.307 1.132 -1.599"], "saddle 1": ["Ge -0.591 2.108 -0.332", "Ge 0.185 0.063 -1.403", "Ge -0.299 -2.141 -0.488", "H 1.858 0.148 -0.518", "F -1.505 -0.015 -2.461", "F 2.070 0.081 1.631", "O -0.431 -0.131 2.701", "H -0.917 3.170 -1.406", "H -1.894 1.813 0.443", "H 0.433 2.710 0.651", "H 1.020 0.168 -2.697", "H -1.638 -2.091 0.279", "H -0.457 -3.161 -1.637", "H 0.792 -2.657 0.472", "H 1.948 0.114 0.521", "H 0.462 -0.056 2.299", "H -1.036 -0.123 1.944"], "the products' complex": ["Ge -1.975 0.901 0.441", "Ge -0.238 0.617 -1.240", "Ge 1.546 -1.014 -0.945", "H -1.274 -2.735 0.728", "F 0.912 1.925 -0.072", "F -1.314 -0.532 -2.391", "O 1.744 1.125 2.278", "H -1.476 0.402 1.813", "H -2.345 2.393 0.595", "H -3.263 0.123 0.092", "H -0.101 1.668 -2.361", "H 2.908 -0.416 -1.362", "H 1.659 -1.430 0.538", "H 1.309 -2.294 -1.776", "H -1.339 -2.325 0.090", "H 1.425 1.427 1.386", "H 1.822 0.164 2.185"]}, "run_times": ["search by a learned potential (OrbMol-v2) plus a model of solvation, 3 runs (11 to 17 atoms): 69 to 749 s each on 16 vCPUs (AMD EPYC).", "convergence of saddles, with the descents to their ends, by B3LYP-D4 in C-PCM water, in PySCF (17 atoms): 324 s on 8 vCPUs (AMD EPYC).", "relaxation of the lowest candidates by B3LYP-D4 in C-PCM water, in PySCF, 2 runs (17 atoms): 305 to 416 s each on 8 vCPUs (AMD EPYC).", "vibrations by B3LYP-D4 in C-PCM water, in PySCF, 3 runs (17 atoms): 280 to 378 s each on 16 vCPUs (AMD EPYC, Intel Xeon).", "relaxation of the lowest candidates by B3LYP-D4 in C-PCM water, in PySCF, 5 runs (2 to 11 atoms): 12 to 118 s each on 4 vCPUs (AMD EPYC).", "vibrations by B3LYP-D4 in C-PCM water, in PySCF, 5 runs (2 to 11 atoms): 4 to 311 s each on 4 vCPUs (AMD EPYC).", "search by a learned potential (OrbMol-v2) plus a model of solvation, 3 runs (2 to 6 atoms): 11 to 308 s each on 4 vCPUs (AMD EPYC).", "def2-TZVPD single points in PySCF, in four functionals in SMD water, and in ωB97M-V also in C-PCM and a vacuum, 8 runs (2 to 17 atoms): 5 to 372 s each on 4 vCPUs (AMD EPYC, Intel Xeon).", "ωB97M-V/def2-QZVPPD single point in SMD water, in PySCF, 3 runs (17 atoms): 170 to 177 s each on 8 vCPUs (AMD EPYC, Intel Xeon).", "ωB97M-V/def2-QZVPPD single point in SMD water, in PySCF, 2 runs (6 to 11 atoms): 20 to 71 s each on 4 vCPUs (AMD EPYC, Intel Xeon)."]}